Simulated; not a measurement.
{"formula": "Re4Si7", "space_group": "Cm", "property": "the band gap as a Kohn–Sham gap plus an explicit derivative discontinuity", "method": {"name": "the GLLB-SC potential, starting from the crystal as relaxed in r²SCAN", "program": "GPAW 26.7.0", "run_in": "GLLB-SC", "in_general": "Kuisma and colleagues' potential (2010) models exact exchange, and jumps when an electron is added. It runs self-consistently on the ground state's structure, in any antiferromagnetic order, without spin–orbit coupling. Against measured gaps (Tran and Blaha's list, 2017), at measured cells, ours err by 0.35 eV without bias for 29 common s–p semiconductors. They average 0.8 eV too high for 19 wide-gap insulators, and 0.9 too low for four copper(I) compounds. GPAW gives the levels and the discontinuity, and our own scripts find the band edges. Any check in JDFTx uses pseudopotentials from an atomic solver of our own, since it can't read GPAW's files.", "caveats": ["The semiconductor called ReSi₂ lacks an eighth of that Si. This is Re₄Si₇, with those vacancies ordered."]}, "values": {"band_gap_in_GLLB-SC_in_eV": 0.13, "excess_of_the_least_direct_gap_over_the_band_gap_in_GLLB-SC_in_eV": 0.29}, "structure": {"cell": {"a": 23.149, "b": 3.141, "c": 8.287, "beta": 92.82}, "sites": [["Re", "2a", 0, 0, 0], ["Re", "2a", 0.1161, 0, 0.8585], ["Re", "2a", 0.2455, 0, 0.7395], ["Re", "2a", 0.3711, 0, 0.6078], ["Re", "2a", 0.4972, 0, 0.4774], ["Re", "2a", 0.6223, 0, 0.3676], ["Re", "2a", 0.7462, 0, 0.2566], ["Re", "2a", 0.8706, 0, 0.1137], ["Si", "2a", 0.0381, 0, 0.2838], ["Si", "2a", 0.0774, 0, 0.5743], ["Si", "2a", 0.1728, 0, 0.1298], ["Si", "2a", 0.2035, 0, 0.4497], ["Si", "2a", 0.3287, 0, 0.3127], ["Si", "2a", 0.3414, 0, 0.8926], ["Si", "2a", 0.4528, 0, 0.1852], ["Si", "2a", 0.5301, 0, 0.7793], ["Si", "2a", 0.5823, 0, 0.0718], ["Si", "2a", 0.6634, 0, 0.6761], ["Si", "2a", 0.7597, 0, 0.9702], ["Si", "2a", 0.7896, 0, 0.5454], ["Si", "2a", 0.9157, 0, 0.4161], ["Si", "2a", 0.9227, 0, 0.797]], "relaxed_in": "r²SCAN", "starting_structure": "a calculated one from the Materials Project"}, "notes_on_the_results": {"notes": ["Band gap in GLLB-SC, by GPAW, on the structure that r²SCAN gave: 0.13 eV, indirect, from the zone-boundary point k = (1, 0, 0) to a point near k = (1, 0.18, 0). The least direct gap is 0.42 eV, at a point near k = (0.65, 0, −0.2). Here k is in the reciprocal axes of the conventional cell.", "The Kohn–Sham levels lie 0.09 eV apart, and the derivative discontinuity raises the empty ones by 0.04 eV.", "Band gap in r²SCAN itself, by our DFT code in the ground state: none, as the valence and conduction bands overlap, by at least 0.03 eV. The valence bands' top is at the zone-boundary point k = (1, 0, 0), and the conduction bands' bottom at a point near k = (1, 0.16, 0)."]}, "run_times": {"this_calculation": ["GPAW, GLLB-SC ground state and band-edge search (22 atoms, 80 k-points): 36 min on 16 vCPUs (Intel Xeon)."]}}